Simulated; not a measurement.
{"formula": "YPtAu2", "space_group": "Cmcm", "property": "electric field gradients and quadrupole couplings", "method": {"name": "r²SCAN", "program": "dft", "known_error": "These runs use's own PAW data, which differ from the ground state's."}, "notes": ["The gradients are for atoms at rest. Vzz is the tensor's principal value of largest size. A coupling is the size of eQVzz/h, for the isotope's tabulated quadrupole moment Q (Stone, IAEA, INDC(NDS)-0833, 2021).", "Spin–orbit coupling is left out, which can move the gradients at and beside Pt and Au. In our tests it moved some heavy elements' by next to nothing, and Bi's in Bi₂Se₃ by over half.", "We haven't compared a gradient at Pt with measurement, so the known error doesn't cover it."], "caution": "Some of these results are doubtful; see the notes after them.", "values": {"sites": {"Y": {"Vzz_1e21_V_per_m2": 6.78, "asymmetry": 0.24}, "Pt": {"Vzz_1e21_V_per_m2": 18.9, "asymmetry": 0.05}, "Au": {"Vzz_1e21_V_per_m2": -10.1, "asymmetry": 0.69, "Vzz_axis": "at 27° to its shortest bond (to Au)", "isotope": "197Au", "quadrupole_coupling_size_MHz": 134, "highest_NQR_line_MHz": 72.0}}}, "structure": {"cell": {"a": 4.156, "b": 9.927, "c": 7.761}, "sites": [["Y", "4c", 0, 0.0627, 0.25], ["Pt", "4c", 0, 0.7667, 0.25], ["Au", "8f", 0, 0.3695, 0.0571]], "relaxed_in": "r²SCAN", "starting_structure": "a calculated one from the Alexandria database"}, "ground_state": {"method": "r²SCAN", "program": "dft", "energy_above_hull_meV_per_atom": 78, "magnetic_order": "none"}, "notes_on_the_results": {"notes": ["By Löwdin's projections in the DFT code, Au's d orbitals hold 9.68 electrons, and dxy + dx²−y² − (dxz + dyz)/2 − dz² is 0.00, with z along the axis of Vzz. These counts move charge from anions to cations, so they compare only between sites with like neighbours, and to about 0.03 electron. A positive imbalance makes Vzz more positive, but uneven p orbitals, which aren't counted, often outweigh it.", "The gradient at Pt is what is left of large parts that cancel.", "The gradient at Au is less sure than the known error says. Those of linear gold(I) were 11 to 38% too small, and those of square-planar gold(III) up to 1.9 mm/s off, most of all where the measured one is near zero.", "At Y and Pt, a coarser mesh of k-points may change the gradient by up to a quarter, or by 0.04 × 10²¹ V/m² where it is small."]}, "run_times": {"this_property": ["r²SCAN single point with electric field gradients (8 atoms, 2,520 k-points): 3.7 min on 4 vCPUs (Intel Xeon).", "r²SCAN single point with electric field gradients on a coarser k-mesh as a check (8 atoms, 1,080 k-points): 85 s on 4 vCPUs (Intel Xeon).", "r²SCAN single point (8 atoms, 600 k-points): 18 s on 4 vCPUs (AMD EPYC).", "Together these used 22 vCPU-minutes."]}}